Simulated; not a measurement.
{"formula": "BaIrO3", "space_group": "Pm-3m", "property": "magnetic order and moments", "units": {"net spin moment": "μB per formula unit", "spin moment of Ir": "μB"}, "notes": ["An atom's calculated moment is the spin within a sphere whose radius is about 0.4 of its shortest bond. That isn't what is measured: in an ionic crystal it leaves out part of the ion's spin, a tenth in one test. So no difference from a measured moment is worked out.", "A hybrid's magnetic order is among a few collinear orders from r²SCAN's search.", "A ground state's net spin moment is of the spins alone.", "A ground state's spin moment of Ir is of the spin within an atomic sphere.", "A ground state's magnetic order is among collinear orders.", "The starting structure is a calculated one from the Materials Project, with 5 atoms in the primitive cell.", "Each ground state has the lowest of a few collinear magnetic orders, which needn't be the real crystal's.", "A method without structure_from relaxed the crystal itself. Its time sums all of its runs on this crystal, with any search of magnetic orders. A method with structure_from starts from that ground state, whose runs its time leaves out, and so does one with relaxed_again_from, which then relaxes the crystal by its own method. Runs on elements and free atoms, which many crystals share, are mostly left out too. Machines differ, so like runs' times can differ severalfold. K-points are counted before symmetry."], "notes_on_several_methods": [{"methods": ["RPBE", "LAK", "r²SCAN", "r²SCAN+D3", "r²SCAN+D4", "r²SCAN+rVV10", "SCAN"], "note": "The ground state's runs didn't search the filling of the open d or f shell, so a state of lower energy, perhaps with a gap, may have been missed."}], "calculated": {"the local density approximation": [{"method": "LDA", "program": "our DFT code", "values": {"magnetic order": "none", "net spin moment": 0.0, "spin moment of Ir": 0.0}, "vCPU_hours": 0.1, "longest_run": "Our DFT code, LDA single point (10 atoms, 216 k-points, spin-polarised, light settings): 9 s on 4 vCPUs (Intel Xeon)"}], "GGAs": [{"method": "AM05", "program": "VASP 6.6.1", "values": {"magnetic order": "none", "net spin moment": 0.0, "spin moment of Ir": 0.0}}, {"method": "BLYP", "program": "our DFT code", "values": {"magnetic order": "none", "net spin moment": 0.0, "spin moment of Ir": 0.0}, "vCPU_hours": 0.2, "longest_run": "Our DFT code, BLYP single point (10 atoms, 864 k-points, spin-polarised): 47 s on 4 vCPUs (Intel Xeon)"}, {"method": "PBE", "program": "our DFT code", "values": {"magnetic order": "none", "net spin moment": 0.0, "spin moment of Ir": 0.0}, "vCPU_hours": 0.17, "longest_run": "Our DFT code, PBE single point (10 atoms, 864 k-points, spin-polarised): 39 s on 4 vCPUs (Intel Xeon)"}, {"method": "PBEsol", "program": "our DFT code", "values": {"magnetic order": "none", "net spin moment": 0.0, "spin moment of Ir": 0.0}, "vCPU_hours": 0.12, "longest_run": "Our DFT code, PBEsol relaxation (5 atoms, 9×9×9 k-mesh, spin-polarised, 5 steps): 10 s on 4 vCPUs (Intel Xeon)"}, {"method": "revPBE", "program": "our DFT code", "values": {"magnetic order": "none", "net spin moment": 0.0, "spin moment of Ir": 0.0}, "vCPU_hours": 0.3, "longest_run": "Our DFT code, revPBE single point (10 atoms, 864 k-points, spin-polarised): 31 s on 4 vCPUs (Intel Xeon)"}, {"method": "RPBE", "program": "our DFT code", "qualified_as": {"magnetic order": "undecided", "net spin moment": "in its own antiferromagnetic order"}, "values": {"magnetic order": "antiferromagnetic", "net spin moment": 0.0, "spin moment of Ir": 0.17}, "vCPU_hours": 0.72, "longest_run": "Our DFT code, RPBE relaxation (10 atoms, 864 k-points, spin-polarised, 4 steps): 54 s on 16 vCPUs (Intel Xeon)"}], "GGAs with dispersion forces": [{"method": "BEEF-vdW", "program": "VASP 6.6.1", "values": {"magnetic order": "none", "net spin moment": 0.0, "spin moment of Ir": 0.0}}, {"method": "optB86b-vdW", "program": "VASP 6.6.1", "values": {"magnetic order": "none", "net spin moment": 0.0, "spin moment of Ir": 0.0}}, {"method": "optB88-vdW", "program": "VASP 6.6.1", "values": {"magnetic order": "none", "net spin moment": 0.0, "spin moment of Ir": 0.0}}, {"method": "PBE+D3", "program": "our DFT code", "values": {"magnetic order": "none", "net spin moment": 0.0, "spin moment of Ir": 0.0}, "vCPU_hours": 0.12, "longest_run": "Our DFT code, PBE+D3 relaxation (5 atoms, 9×9×9 k-mesh, spin-polarised, 4 steps): 10 s on 4 vCPUs (Intel Xeon)"}, {"method": "rev-vdW-DF2", "program": "VASP 6.6.1", "values": {"magnetic order": "none", "net spin moment": 0.0, "spin moment of Ir": 0.0}}, {"method": "revPBE+D3", "program": "our DFT code", "values": {"magnetic order": "none", "net spin moment": 0.0, "spin moment of Ir": 0.0}, "vCPU_hours": 0.13, "longest_run": "Our DFT code, revPBE+D3 relaxation (5 atoms, 9×9×9 k-mesh, spin-polarised, 4 steps): 10 s on 4 vCPUs (Intel Xeon)"}, {"method": "rVV10", "program": "VASP 6.6.1", "values": {"magnetic order": "none", "net spin moment": 0.0, "spin moment of Ir": 0.0}}, {"method": "vdW-DF-cx", "program": "VASP 6.6.1", "values": {"magnetic order": "none", "net spin moment": 0.0, "spin moment of Ir": 0.0}}, {"method": "vdW-DF3-opt2", "program": "VASP 6.6.1", "values": {"magnetic order": "none", "net spin moment": 0.0, "spin moment of Ir": 0.0}}], "meta-GGAs": [{"method": "LAK", "program": "VASP 6.6.1", "qualified_as": {"magnetic order": "undecided", "net spin moment": "in its own antiferromagnetic order"}, "values": {"magnetic order": "antiferromagnetic", "net spin moment": 0.0, "spin moment of Ir": 0.42}}, {"method": "MS2", "program": "VASP 6.6.1", "values": {"magnetic order": "none", "net spin moment": 0.0, "spin moment of Ir": 0.0}}, {"method": "revTPSS", "program": "VASP 6.6.1", "values": {"magnetic order": "none", "net spin moment": 0.0, "spin moment of Ir": 0.0}}, {"method": "r²SCAN", "program": "our DFT code", "qualified_as": {"magnetic order": "undecided", "net spin moment": "in its own antiferromagnetic order"}, "values": {"magnetic order": "antiferromagnetic", "net spin moment": 0.0, "spin moment of Ir": 0.27}, "vCPU_hours": 0.69, "longest_run": "Our DFT code, r²SCAN single point with density of states (10 atoms, 144 k-points, 1,152-point k-mesh for the density of states, spin-polarised): 47 s on 16 vCPUs (Intel Xeon)"}, {"method": "r²SCAN", "program": "VASP 6.6.1", "qualified_as": {"magnetic order": "undecided", "net spin moment": "in its own antiferromagnetic order"}, "values": {"magnetic order": "antiferromagnetic", "net spin moment": 0.0, "spin moment of Ir": 0.28}}, {"method": "r²SCAN+D3", "program": "our DFT code", "qualified_as": {"magnetic order": "undecided", "net spin moment": "in its own antiferromagnetic order"}, "values": {"magnetic order": "antiferromagnetic", "net spin moment": 0.0, "spin moment of Ir": 0.25}, "vCPU_hours": 0.52, "longest_run": "Our DFT code, r²SCAN+D3 relaxation (10 atoms, 864 k-points, spin-polarised, 4 steps): 18 s on 16 vCPUs (Intel Xeon)"}, {"method": "r²SCAN+D4", "program": "our DFT code", "qualified_as": {"magnetic order": "undecided", "net spin moment": "in its own antiferromagnetic order"}, "values": {"magnetic order": "antiferromagnetic", "net spin moment": 0.0, "spin moment of Ir": 0.26}, "vCPU_hours": 0.75, "longest_run": "Our DFT code, r²SCAN+D4 single point with band energies (10 atoms, 864 k-points, bands at 160 k-points, spin-polarised): 55 s on 16 vCPUs (Intel Xeon)"}, {"method": "r²SCAN+rVV10", "program": "our DFT code", "qualified_as": {"magnetic order": "undecided", "net spin moment": "in its own antiferromagnetic order"}, "values": {"magnetic order": "antiferromagnetic", "net spin moment": 0.0, "spin moment of Ir": 0.25}, "vCPU_hours": 0.63, "longest_run": "Our DFT code, r²SCAN+rVV10 single point (10 atoms, 864 k-points, spin-polarised): 22 s on 16 vCPUs (Intel Xeon)"}, {"method": "SCAN", "program": "VASP 6.6.1", "qualified_as": {"magnetic order": "undecided", "net spin moment": "in its own antiferromagnetic order"}, "values": {"magnetic order": "antiferromagnetic", "net spin moment": 0.0, "spin moment of Ir": 0.29}}], "hybrid functionals": [{"method": "B3LYP", "program": "our DFT code", "qualified_as": {"magnetic order": "undecided"}, "values": {"magnetic order": "ferrimagnetic", "net spin moment": 0.02, "spin moment of Ir": 0.43}, "vCPU_hours": 8.8, "longest_run": "Our DFT code, B3LYP relaxation (10 atoms, 128 k-points, spin-polarised, 6 steps): 9.1 min on 16 vCPUs (Intel Xeon)"}, {"method": "HSE06", "program": "our DFT code", "qualified_as": {"magnetic order": "undecided"}, "values": {"magnetic order": "ferromagnetic", "net spin moment": 1.0, "spin moment of Ir": 0.46}, "vCPU_hours": 6.8, "longest_run": "Our DFT code, HSE06 relaxation (10 atoms, 128 k-points, spin-polarised, 7 steps): 7.0 min on 16 vCPUs (Intel Xeon)"}, {"method": "HSEsol", "program": "our DFT code", "qualified_as": {"magnetic order": "undecided"}, "values": {"magnetic order": "ferromagnetic", "net spin moment": 1.0, "spin moment of Ir": 0.46}, "vCPU_hours": 8.7, "longest_run": "Our DFT code, HSEsol relaxation (10 atoms, 128 k-points, spin-polarised, 5 steps): 8.6 min on 16 vCPUs (AMD EPYC)"}, {"method": "PBE0", "program": "our DFT code", "qualified_as": {"magnetic order": "undecided"}, "values": {"magnetic order": "ferromagnetic", "net spin moment": 1.0, "spin moment of Ir": 0.47}, "vCPU_hours": 13, "longest_run": "Our DFT code, PBE0 relaxation (10 atoms, 128 k-points, spin-polarised, 6 steps): 20 min on 16 vCPUs (AMD EPYC)"}, {"method": "r²SCAN0", "program": "our DFT code", "qualified_as": {"magnetic order": "undecided"}, "values": {"magnetic order": "ferromagnetic", "net spin moment": 1.0, "spin moment of Ir": 0.47}, "vCPU_hours": 12, "longest_run": "Our DFT code, r²SCAN0 relaxation (10 atoms, 128 k-points, spin-polarised, 9 steps): 20 min on 16 vCPUs (AMD EPYC)"}, {"method": "r²SCANh", "program": "our DFT code", "qualified_as": {"magnetic order": "undecided"}, "values": {"magnetic order": "ferromagnetic", "net spin moment": 1.0, "spin moment of Ir": 0.46}, "vCPU_hours": 7.8, "longest_run": "Our DFT code, r²SCANh relaxation (10 atoms, 128 k-points, spin-polarised, 4 steps): 6.3 min on 16 vCPUs (Intel Xeon)"}]}, "without_a_value": [{"methods": ["HSE06+D3 in our DFT code"], "why": "It gave no result. The electrons did not reach self-consistency."}, {"methods": ["vdW-DF2 in VASP"], "why": "It gave no result. The electrons settled in another state when the bands were calculated."}, {"methods": ["OFR2 in VASP"], "why": "Our set-up doesn't run it."}]}